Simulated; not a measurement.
{"formula": "Na2UNpO6", "space_group": "P2_1/c", "property": "Mössbauer parameters", "of": {"nucleus": "237Np"}, "method": {"name": "r²SCAN", "program": "dft", "known_error": "In our tests its isomer shifts missed 6 measured ones by 6 mm/s on average, of a range of 92."}, "notes": ["The parameters are for atoms at rest. They are calculated with harder PAW data than usual. Velocities are for the γ ray of 59.54 keV. They are calculated without the U, on the structure and in the magnetic order that r²SCAN+U gave. The coupling is eQVzz, for the ground level's tabulated quadrupole moment Q of +3886 mb (Stone, IAEA, INDC(NDS)-0833, 2021).", "The isomer shift is against NpAl₂, from the density at the nucleus by a straight line that is fitted to the measured shifts of 6 sites. So few sites, of which only one is in a metal, make the known error itself unsure. The one of Np(VI) was missed by 16 mm/s when it was left out of the fit. We haven't compared this nucleus's calculated couplings with measured ones.", "Spin–orbit coupling is left out, which can move the gradients at and beside U and Np. In our tests it moved some heavy elements' by next to nothing, and Bi's in Bi₂Se₃ by over half.", "The gradients are those of the magnetic state, whose order, uneven filling of the orbitals or slight distortion can give a site a gradient or an asymmetry that the structure's symmetry forbids.", "The remaining notes are on the crystal's structure and ground state.", "The ground state's moments on uranium and neptunium are the spins alone, without the orbital moments that spin–orbit coupling brings. The real moments on uranium and neptunium, and their order, may be quite different, or they may vanish.", "In our tests on UO₂, CeO₂ and CeF₃, the gap in r²SCAN+U was about 1 to 3 eV too narrow (against the measured gaps in Chen and Kaltsoyannis, J. Phys. Chem. C 126, 11426, 2022; Lukens et al., Chemical Science, 2023; and Itoh et al., Journal of Luminescence, 2009).", "With spin–orbit coupling a gap in r²SCAN+U is usually too narrow, so it needn't be nearer the real one than the gap without.", "r²SCAN+U can choose the wrong magnetic order, or give one to a crystal that really has none."], "caution": "The crystal's structure or ground state is in some doubt; see the notes after the results.", "structure": {"cell": {"a": 5.767, "b": 5.872, "c": 10.024, "beta": 124.09}, "sites": [["Na", "4e", 0.2597, 0.0365, 0.7529], ["U", "2a", 0, 0, 0], ["Np", "2d", 0.5, 0, 0.5], ["O", "4e", 0.1382, 0.0386, 0.2389], ["O", "4e", 0.2571, 0.6947, 0.0563], ["O", "4e", 0.3623, 0.2073, 0.051]], "relaxed_in": "r²SCAN+U (U = 1 eV on uranium and 1 eV on Np)", "starting_structure": "a calculated one from the Alexandria database"}, "values": {"sites": {"Np": {"isomer_shift_mm_per_s": -37, "quadrupole_coupling_mm_per_s": null}}}, "ground_state": {"method": "r²SCAN+U", "program": "dft", "energy_above_hull_meV_per_atom": 55, "magnetic_order": "antiferromagnetic", "kind_of_order_is_decided_in_this_method": false}, "notes_on_the_results": {"notes": ["At Np the calculation gives a quadrupole coupling eQVzz of −22.93 mm/s, from Vzz = −11.7 at 58° to its shortest bond (to O) and η = 0.63, with Vzz in 10²¹ V/m².", "No quadrupole coupling is given as a value, since the f shell may be partly filled, and this calculation can't be relied on for which of its orbitals are filled.", "No hyperfine field is given, since at Np it usually comes mostly from the 5f electrons' orbital moment, which needs spin–orbit coupling.", "The remaining notes are on the crystal's structure and ground state.", "The magnetic order is undecided, since the lowest states are too close to rank with confidence.", "The electrons with a U may settle in several states, and this is the lowest that a search found in this cell."]}, "run_times": {"this_property": ["r²SCAN single point, 2 runs (20 atoms, spin-polarised): 15 s (36 k-points) and 41 s (150 k-points) on 16 vCPUs (AMD EPYC).", "r²SCAN single point with electric field gradients (20 atoms, 150 k-points, spin-polarised, 800 eV cutoff): 1.8 min on 16 vCPUs (AMD EPYC).", "Together these used 43 vCPU-minutes."]}}